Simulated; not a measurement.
{"formula": "Ta2Pd8Al", "space_group": "Immm", "property": "optical response and colour of a metal", "method": {"name": "r²SCAN", "program": "dft", "known_error": "In our tests on 21 metals, its reflectance near 633 nm missed the measured one by 4 percentage points in the median, but by 19 to 28 in copper, TiN and AuAl₂, and in an earlier test by 38 in VN."}, "notes": ["The spectrum is that of independent particles, without local fields or spin–orbit coupling. The free electrons' damping isn't calculated, but taken as 0.1 eV. The transitions between bands are smeared by 0.1 eV, and their lifetimes, which would smooth peaks and dips, are left out.", "A reflectance is a flat surface's at normal incidence, and the colour is that of its mirror reflection in daylight. They and ε are means over polarisations. The film is free-standing and has that mean ε, and the sunlight is AM1.5G. The sphere is far smaller than the wavelength, and a value for a range is a mean over photon energy.", "The lowest plasmon is taken as the first energy at which ε₁ rises through zero with an ε₂ under 2, or under 5 if that zero is sharp. The strongest peak of energy loss can lie far higher. Over 8 eV ε₁ often grazes zero, so the plasmon can be many eV wide, and another zero could have counted. Its energy hasn't been tested against measurement."], "values": {"unscreened_plasma_energy_of_free_electrons_eV": 3.18, "least_unscreened_plasma_energy_over_polarisations_eV": 1.89, "polarisation_of_plasmon_and_onset": "along a", "lowest_plasmon_eV": 22.49, "interband_onset_eV": null, "reflectance_percent": {"450 nm": 57, "550 nm": 56, "633 nm": 56, "650 nm": 55}, "permittivity_at_633_nm": {"ε1": 13, "ε2": 31}, "interband_ε2": {"0.5 eV": 32, "0.75 eV": 27, "1 eV": 27, "1.25 eV": 28, "1.5 eV": 25, "2 eV": 31, "3 eV": 24, "5 eV": 8.0}, "colour_CIELAB": {"L*": 80, "a*": 1, "b*": -1, "C*": 2}, "sunlight_absorbed_by_an_opaque_piece_percent": 44, "daylight_through_a_10_nm_film_percent": 15, "width_of_hyperbolic_range_eV": 0.0, "absorption_of_a_small_sphere_in_water_um2_per_um3": {"400 to 700 nm": 8.8, "700 to 1350 nm": 3.8}, "mean_interband_ε2_from_800_to_2500_nm": 27}, "structure": {"cell": {"a": 4.516, "b": 5.664, "c": 13.32}, "sites": [["Ta", "4i", 0, 0, 0.1886], ["Pd", "4g", 0, 0.243, 0], ["Pd", "4j", 0.5, 0, 0.3178], ["Pd", "8l", 0, 0.2631, 0.3611], ["Al", "2c", 0.5, 0.5, 0]], "relaxed_in": "r²SCAN", "starting_structure": "a calculated one from the Alexandria database"}, "ground_state": {"method": "r²SCAN", "program": "dft", "energy_above_hull_meV_per_atom": 95, "magnetic_order": "none"}, "notes_on_the_results": {"notes": ["The free electrons' plasma energy is 3.18 eV (3.7 along a, 3.6 along b and 1.9 along c). The plasmon is given for light polarised along a, where the crystal conducts best. That polarisation's ε₁ first rises through zero at 0.96 eV, but with an ε₂ of 22 that is too damped to count as a plasmon. The lowest zero that is sharp, or has little loss, is the plasmon at 22.49 eV.", "Up to 8 eV, the mean ε₂ of the transitions between bands has a local peak of 31 at 2.0 eV. For light polarised along a, the ε₂ of the transitions between bands is already over 1 at 0.3 eV, the lowest energy that is looked at, so no onset is given. A clear window, in which it stays under 1 just above the plasmon, is looked for only where the plasmon lies under 5 eV.", "At 633 nm, depending on the polarisation, it reflects 53% along a, 61% along b and 55% along c, a contrast of 8 points.", "The absorption of a small sphere of it in water has no strong, clear peak between 0.5 and 5 eV, but rises to 66 μm² per μm³ by 5 eV. The sphere's plasmon needs ε₁ near −3.5 and a small ε₂.", "From 0.3 eV, the lowest energy that is looked at, to 0.95 eV, ε₁ is negative for one polarisation and positive for another, and that is the widest of several such stretches. But to count as hyperbolic it has to be larger in size than ε₂ in both, and no such range is 0.05 eV wide. Within that stretch it comes nearest at 0.59 eV, where ε is −28 + 38i along a, 5.5 + 33i along b and 26 + 35i along c."]}, "run_times": {"this_property": ["r²SCAN single point with independent-particle optics (11 atoms, 432 k-points, 191 bands, k·p interpolation between the k-points): 4.7 min on 4 vCPUs (Intel Xeon)."]}}